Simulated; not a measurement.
{"formula": "RaZrSi3O9", "space_group": "P-6c2", "property": "relaxed structure and formation energy", "method": {"name": "r²SCAN", "program": "dft", "known_error": "On oxides and halides in our tests, it missed measured formation enthalpies by 0.07 eV per atom and volumes by 1% on average."}, "notes": ["A learned potential took the relaxation's first steps, and DFT finished it. No distortion of lower symmetry was looked for, except any that an order of spins or orbitals brings, so the crystal may be unstable against one.", "The values with spin–orbit coupling rest on a further run, with no atom moved. All the others leave it out.", "The hull is built from a list of measured and predicted phases of these elements, in the same method. Most of those were relaxed by a learned potential and then loosely by DFT, which in a few left the potential's cell as it was.", "In our tests the cohesive energies of 22 transition metals missed by 0.4 eV per atom on average, and a compound carries its elements' errors in proportion.", "A label such as O1 counts that element's sites, in the structure's order.", "The formation energy is relative to bcc Ra, ω-Zr (lower in r²SCAN than its usual form), diamond Si and O₂ molecules.", "Our list of phases has no other structure of this formula, so none was compared.", "Nearly all the compounds of Ra from which the hull is built are copies of like elements' compounds, so a missing competing phase is likelier than usual.", "Radium has no stable isotope, so this crystal is radioactive.", "The gap in r²SCAN is typically 20 to 30% too narrow, by our tests."], "values": {"formation_energy_eV_per_atom": -3.278, "energy_above_hull_meV_per_atom": 0, "cohesive_energy_eV_per_atom": 6.62, "band_gap_eV": 5.2, "gap_is_direct": false, "least_direct_gap_eV": 5.37, "density_g_per_cm3": 4.42, "volume_Å3_per_atom": 14.64, "magnetic_order": "none", "formation_energy_with_spin_orbit_eV_per_atom": -3.277, "band_gap_with_spin_orbit_eV": 5.2, "least_direct_gap_with_spin_orbit_eV": 5.36, "dimensions_of_bonding": 3, "is_polar": false, "nearest_neighbours_Å": {"Si–O": 1.61, "Zr–O": 2.09, "Ra–O": 2.85}, "neighbours": {"Ra": "12 O (6 at 2.85 and 6 at 3.58 Å)", "Zr": "6 O at 2.09 Å [ZrO₆ octahedron]", "Si": "4 O (2 at 1.61, 1 at 1.64 and 1 at 1.65 Å) [SiO₄ tetrahedron]", "O1": "2 Si at 1.64 and 1.65 Å (133° apart) and 2 Ra at 3.58 Å", "O2": "1 Si at 1.61 Å, 1 Zr at 2.09 Å (Si–O–Zr 138°) and 1 Ra at 2.85 Å"}, "shortest_distances_of_other_pairs_Å": {"Si–Si": 3.02, "Zr–Si": 3.45, "Ra–Si": 3.85, "Ra–Zr": 3.96}, "lowest_mixture_of_other_formulas": [{"formula": "RaSi2O5", "space_group": "Pnma", "share_of_atoms": 0.571, "formation_energy_eV_per_atom": -3.146, "structure_is_by_analogy": true}, {"formula": "ZrSiO4", "space_group": "I4_1/amd", "share_of_atoms": 0.429, "formation_energy_eV_per_atom": -3.422, "structure_is_from": "the Materials Project"}], "energy_above_that_mixture_meV_per_atom": -14}, "structure": {"cell": {"a": 6.856, "c": 10.067}, "sites": [["Ra", "2a", 0, 0, 0], ["Zr", "2c", "1/3", "2/3", 0], ["Si", "6k", 0.4489, 0.0544, 0.25], ["O", "6k", 0.422, 0.2802, 0.25], ["O", "12l", 0.0852, 0.4131, 0.1175]], "relaxed_in": "r²SCAN", "before_relaxation": {"source": "a guess, made by putting other elements into another crystal's structure, with its cell estimated from like compounds, by learned potentials and a fit to DFT's volumes", "space_group": "P-6c2", "cell": {"a": 6.866, "c": 10.13}, "sites": [["Ra", "2a", 0, 0, 0], ["Zr", "2c", "1/3", "2/3", 0], ["Si", "6k", 0.4485, 0.0539, 0.25], ["O", "6k", 0.4226, 0.2805, 0.25], ["O", "12l", 0.0855, 0.4146, 0.1178]]}}, "notes_on_the_results": {"notes": ["Through its 12 O, Ra shares faces with 2 Ra, edges with 3 Zr and 6 Si, and corners with 6 Si. Through its 6 O, Zr shares edges with 3 Ra, and corners with 6 Si. Through its 4 O, Si shares edges with 2 Ra, and corners with 2 Ra, 2 Zr and 2 Si (Si–O–Si 133°).", "The relaxed crystal is itself among the listed phases, one built by analogy with a form of BaZrSi₃O₉.", "No moments survive from a start with parallel spins.", "The band gap is indirect, from K to Γ. The least direct gap lies at Γ."]}, "run_times": {"relaxation_and_ground_state": ["The learned potential PET-MAD, first guess at the structure, which DFT may not use (28 atoms): 13 s on 4 vCPUs (Intel Xeon).", "r²SCAN single point, 3 runs (28 atoms): from 20 s (18 k-points) to 82 s (48 k-points, spin-polarised) on 4 vCPUs (Intel Xeon), summing to 2.5 min.", "r²SCAN relaxation (28 atoms, 48 k-points, 8 steps): 45 s on 16 vCPUs (Intel Xeon).", "r²SCAN single point with band energies (28 atoms, 48 k-points, bands at 22 k-points): 16 s on 16 vCPUs (Intel Xeon).", "r²SCAN single point with band energies (28 atoms, 48 k-points, bands at 12 k-points): 45 s on 4 vCPUs (Intel Xeon).", "r²SCAN+SOC single point with band energies (28 atoms, 18 k-points, bands at 7 k-points): 41 s on 16 vCPUs (AMD EPYC).", "Together these used 41 vCPU-minutes."]}}